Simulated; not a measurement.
{"formula": "CaZr4(PO4)6", "space_group": "R-3", "property": "surface energy and band edges", "of": {"face": "(0 1 -1 2)", "termination": "P, with O at 0.40 Å beneath it as cut"}, "method": {"name": "r²SCAN on a slab, with HSE06 for the band edges that are marked so", "program": "dft", "known_error": "In our tests on ten faces, ionisation energies were on average 0.4 eV off in HSE06 and 0.8 in r²SCAN, and up to 1.1 and 1.7 too low (MgO), and seven faces' affinities 0.3 and 0.4 eV off on average, and up to 0.9 and 1.2; the surface energy is untested."}, "notes": ["The band edges are the crystal's own, and leave out the face's states in the gap.", "The cut breaks 5.0 P–O (1.52 to 1.54 Å) and 5.0 Zr–O (2.02 to 2.10 Å) bonds per nm², for the two new faces together.", "The slab is bare and stoichiometric. A learned potential (PET-OMat) chose its cut and starting positions, from which r²SCAN relaxed it, with its middle held. A reconstruction may have been missed.", "The remaining notes are on the crystal's structure and ground state.", "The gap in r²SCAN is typically 20 to 30% too narrow, by our tests."], "caution": "Some of these results are doubtful; see the notes after them.", "values": {"surface_energy_J_per_m2": 1.75, "ionisation_energy_eV": 8.8, "electron_affinity_eV": 3.82, "ionisation_energy_hse06_eV": 9.68, "electron_affinity_hse06_eV": 3.48, "gap_at_face_eV": 3.81, "filled_surface_states_above_valence_top_eV": 0.81, "empty_surface_states_below_conduction_bottom_eV": 0.35, "tensile_surface_stress_averaged_over_directions_N_per_m": 0.6, "outer_atoms_move_out_from_slab_middle_A": {"P": 0.36}}, "structure": {"cell": {"a": 8.857, "c": 22.641}, "sites": [["Ca", "3a", 0, 0, 0], ["Zr", "6c", 0, 0, 0.1485], ["Zr", "6c", 0, 0, 0.3613], ["P", "18f", 0.0109, 0.293, 0.7469], ["O", "18f", 0.0086, 0.1964, 0.8036], ["O", "18f", 0.0131, 0.8302, 0.917], ["O", "18f", 0.0406, 0.2132, 0.4096], ["O", "18f", 0.042, 0.2088, 0.6932]], "relaxed_in": "r²SCAN", "starting_structure": "a calculated one from the Materials Project", "slab": {"atoms": 105, "thickness_A": 19.0, "surface_cell": {"a": 8.86, "b": 9.12, "gamma": 90.0}}}, "ground_state": {"method": "r²SCAN", "program": "dft", "energy_above_hull_meV_per_atom": 0, "magnetic_order": "none"}, "notes_on_the_results": {"notes": ["Relaxing forms new P–O bonds of 1.53 Å in place of severed ones.", "It moves O atoms by up to 2.6 Å, so the values are of a face that has rearranged, and may no longer end as it was cut.", "The surface stress isn't converged with thickness: a thinner slab gives 0.4 N/m.", "Another cut of this face, which the learned potential puts about as low or lower, wasn't calculated to the end or failed a check."]}, "run_times": {"this_property": ["The learned potential PET-OMat, first guess at the structure, which DFT may not use (35 atoms): 11 s on 4 vCPUs (Intel Xeon).", "The learned potential PET-OMat, screening and relaxations of candidate slabs, 4 runs: from 3.9 min (at most 128 atoms, 1 face) to 18 min (at most 200 atoms, 6 faces) on 16 vCPUs (AMD EPYC), summing to 44 min.", "r²SCAN relaxation in a fixed cell, 5 runs (4 k-points, cell with vacuum): from 20 s (70 atoms, 7 steps) to 1.9 min (105 atoms, 15 steps) on 16 vCPUs (AMD EPYC), summing to 4.5 min.", "r²SCAN single point, 10 runs: from 11 s (70 atoms, 4 k-points, cell with vacuum) to 5.5 min (105 atoms, 42 k-points, cell with vacuum) on 16 vCPUs (AMD EPYC), summing to 12 min.", "r²SCAN single point, 3 runs (35 atoms, 36 k-points): 34 to 43 s each on 4 vCPUs (AMD EPYC), summing to 1.9 min.", "r²SCAN single point with band energies, 2 runs (105 atoms, 9 k-points, cell with vacuum): 49 s (bands at 8 k-points) and 2.2 min (bands at 17 k-points) on 16 vCPUs (AMD EPYC).", "r²SCAN single point with band energies (35 atoms, 16 k-points, bands at 1 k-point): 15 s on 4 vCPUs (AMD EPYC).", "HSE06 single point with band energies (35 atoms, 16 k-points, bands at 1 k-point): 30 s on 16 vCPUs (AMD EPYC).", "HSE06 single point, 2 runs (70 atoms, 4 k-points, cell with vacuum): 54 s to 1.7 min each on 16 vCPUs (AMD EPYC).", "Together these used 18 vCPU-hours.", "These runs were for 4 cuts of its faces together."]}}